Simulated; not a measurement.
{"formula": "NaPb2IO6", "space_group": "P2_1/c", "property": "surface energy and band edges", "of": {"face": "(0 0 1)", "termination": "Pb, with O at 0.17 Å beneath it as cut"}, "method": {"name": "r²SCAN on a slab, with HSE06 for the band edges that are marked so", "program": "dft", "known_error": "In our tests on ten faces, ionisation energies were on average 0.4 eV off in HSE06 and 0.8 in r²SCAN, and up to 1.1 and 1.7 too low (MgO), and seven faces' affinities 0.3 and 0.4 eV off on average, and up to 0.9 and 1.2; the surface energy is untested."}, "notes": ["The cut parts a slightly buckled plane of atoms, and a face that ends in the whole plane can have very different values.", "The cut breaks 11.7 Pb–O (2.51 to 2.65 Å) and 5.8 Na–O (2.35 Å) bonds per nm², for the two new faces together.", "The slab is bare and stoichiometric. A learned potential (PET-OMat) chose its cut and starting positions, from which r²SCAN relaxed it, with its middle held. A reconstruction may have been missed.", "The remaining notes are on the crystal's structure and ground state.", "The gap in r²SCAN is typically 20 to 30% too narrow, by our tests.", "With spin–orbit coupling a gap in r²SCAN is usually too narrow, so it needn't be nearer the real one than the gap without."], "values": {"surface_energy_J_per_m2": 0.59, "ionisation_energy_eV": 5.78, "electron_affinity_eV": 2.36, "ionisation_energy_hse06_eV": 6.28, "electron_affinity_hse06_eV": 1.93, "gap_at_face_eV": 3.42, "tensile_surface_stress_averaged_over_directions_N_per_m": 0.8, "outer_atoms_move_out_from_slab_middle_A": {"Pb": -0.26}}, "structure": {"cell": {"a": 6.023, "b": 5.687, "c": 10.15, "beta": 125.73}, "sites": [["Na", "2a", 0, 0, 0], ["Pb", "4e", 0.2652, 0.0142, 0.7589], ["I", "2d", 0.5, 0, 0.5], ["O", "4e", 0.2077, 0.0363, 0.2796], ["O", "4e", 0.3233, 0.2057, 0.5577], ["O", "4e", 0.3306, 0.7373, 0.5204]], "relaxed_in": "r²SCAN", "starting_structure": "a calculated one from the Materials Project", "slab": {"atoms": 60, "thickness_A": 24.7, "surface_cell": {"a": 5.69, "b": 6.02, "gamma": 90.0}}}, "ground_state": {"method": "r²SCAN", "program": "dft", "energy_above_hull_meV_per_atom": 0, "magnetic_order": "none"}, "notes_on_the_results": {"notes": ["The values leave out spin–orbit coupling, which takes the crystal's gap from 3.42 to 3.26 eV, and can move both band edges."]}, "run_times": {"this_property": ["The learned potential PET-OMat, first guess at the structure, which DFT may not use (20 atoms): 9 s on 4 vCPUs (AMD EPYC).", "The learned potential PET-OMat, screening and relaxations of candidate slabs, 3 runs (at most 128 atoms): from 88 s (1 face) to 17 min (14 faces) on 16 vCPUs (AMD EPYC), summing to 21 min.", "r²SCAN relaxation in a fixed cell, 8 runs (cell with vacuum): from 28 s (40 atoms, 6 k-points, 9 steps) to 7.2 min (200 atoms, 4 k-points, 7 steps) on 16 vCPUs, summing to 13 min.", "r²SCAN single point, 11 runs (cell with vacuum): from 12 s (60 atoms, 6 k-points) to 2.1 min (200 atoms, 4 k-points) on 16 vCPUs, summing to 8.3 min.", "r²SCAN single point, 6 runs: from 12 s (20 atoms, 40 k-points) to 36 s (40 atoms, 6 k-points, cell with vacuum) on 4 vCPUs (AMD EPYC), summing to 2.2 min.", "r²SCAN single point with band energies, 4 runs (cell with vacuum): from 51 s (60 atoms, 16 k-points, bands at 22 k-points) to 5.3 min (200 atoms, 4 k-points, bands at 12 k-points) on 16 vCPUs (AMD EPYC), summing to 8.7 min.", "r²SCAN single point with band energies, 2 runs (20 atoms, 24 k-points, bands at 1 k-point): 10 to 11 s each on 4 vCPUs (AMD EPYC).", "HSE06 single point with band energies (20 atoms, 24 k-points, bands at 3 k-points): 33 s on 16 vCPUs (Intel Xeon).", "HSE06 single point, 4 runs (cell with vacuum): from 48 s (40 atoms, 6 k-points) to 4.9 min (120 atoms, 4 k-points) on 16 vCPUs (AMD EPYC), summing to 8.7 min.", "Together these used 16 vCPU-hours.", "These runs were for 4 cuts of its faces together."]}}